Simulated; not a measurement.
{"formula": "Mn5Si2", "space_group": "P4_12_12", "property": "surface energy and work function", "of": {"face": "(1 1 0)", "termination": "Mn8Si2, with Mn at 0.73 Å beneath it as cut"}, "method": {"name": "r²SCAN on a slab", "program": "dft", "known_error": "In our r²SCAN tests on four faces of Fe and Ni, work functions were 0.25 to 1.0 eV too low, and Fe's mean surface energy matched measurement; other magnets' are untested."}, "notes": ["The surface stress is rough: in our test on one face of a metal, it went from 0.8 to 1.9 N/m with the mesh and the thickness.", "The moments are sizes, for each element's outermost atoms, however deep those lie. Each is within a sphere whose radius is about 0.4 of its atom's shortest bond, so a change in that bond at the face changes the value by that alone.", "The cut breaks 28.3 Mn–Mn (2.57 to 2.97 Å) and 28.3 Mn–Si (2.42 to 2.95 Å) bonds per nm², for the two new faces together.", "The slab is bare and stoichiometric. A learned potential (PET-OMat) chose its cut and starting positions, from which r²SCAN relaxed it. A reconstruction may have been missed, and no other thickness was tried.", "The remaining notes are on the crystal's structure and ground state.", "r²SCAN can give a metal moments that are too large, or that the real one lacks, and can choose the wrong order.", "r²SCAN's large moments on Mn made several metals' volumes over 5% too large in our tests."], "caution": "Some of these results are doubtful; see the notes after them.", "structure": {"cell": {"a": 8.961, "c": 8.917}, "sites": [["Mn", "4a", 0.05, 0.05, 0], ["Mn", "4a", 0.3569, 0.3569, 0], ["Mn", "8b", 0.0112, 0.6008, 0.829], ["Mn", "8b", 0.0468, 0.1256, 0.2873], ["Mn", "8b", 0.0783, 0.315, 0.8334], ["Mn", "8b", 0.1766, 0.7752, 0.601], ["Si", "8b", 0.029, 0.2306, 0.542], ["Si", "8b", 0.1069, 0.3076, 0.1066]], "relaxed_in": "r²SCAN", "starting_structure": "a measured one from the Crystallography Open Database", "slab": {"atoms": 112, "thickness_A": 12.7, "surface_cell": {"a": 8.92, "b": 12.67, "gamma": 90.0}}}, "values": {"surface_energy_J_per_m2": 1.62, "work_function_eV": 3.99, "tensile_surface_stress_averaged_over_directions_N_per_m": 0.7, "outer_atoms_move_out_from_slab_middle_A": {"Mn": {"least": -0.14, "greatest": 0.2}, "Si": 0.06}, "moment_within_spheres_of_topmost_atoms_μB": {"Mn": 3.91}, "their_moment_within_spheres_in_the_crystal_μB": {"Mn": {"least": 2.7, "greatest": 3.56}}}, "ground_state": {"method": "r²SCAN", "program": "dft", "energy_above_hull_meV_per_atom": 74, "magnetic_order": "ferrimagnetic", "kind_of_order_is_decided_in_this_method": false}, "notes_on_the_results": {"notes": ["The slab was started in the crystal's magnetic order, and no other was tried, but the spins of some Mn atoms near a face turned over.", "The remaining notes are on the crystal's structure and ground state.", "The magnetic order is undecided, since the lowest states are too close to rank with confidence.", "A non-collinear magnetic order, of which none was calculated, is likely to be lower.", "In its magnetic order, a distortion shifts atoms by up to 0.06 Å, which is averaged out in the structure that is given."]}, "run_times": {"this_property": ["The learned potential PET-OMat, first guess at the structure, which DFT may not use (56 atoms): 12 s on 4 vCPUs (AMD EPYC).", "The learned potential PET-OMat, screening and relaxations of candidate slabs, 6 runs: from 7 s (at most 96 atoms) to 2.9 min (at most 118 atoms, 5 faces) on 16 vCPUs, summing to 6.4 min.", "r²SCAN relaxation in a fixed cell, 2 runs (112 atoms, spin-polarised, cell with vacuum): 11 min (25 k-points, 6 steps) and 33 min (15 k-points, 13 steps) on 16 vCPUs (AMD EPYC).", "r²SCAN relaxation in a fixed cell, 2 runs (112 atoms, 25 k-points, spin-polarised, cell with vacuum, 6 steps): 9.6 to 11 min each on 32 vCPUs (AMD EPYC).", "r²SCAN single point, 5 runs (spin-polarised): from 5.8 min (56 atoms, 392 k-points) to 13 min (112 atoms, 49 k-points, cell with vacuum) on 16 vCPUs, summing to 50 min.", "r²SCAN single point, 2 runs (112 atoms, 49 k-points, spin-polarised, cell with vacuum): 13 to 17 min each on 32 vCPUs (Intel Xeon).", "Together these used 54 vCPU-hours.", "These runs were for 4 cuts of its faces together."]}}